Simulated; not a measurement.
{"formula": "TiAu4Zn5", "space_group": "P4/mmm", "property": "magnetic ground state among collinear orders", "method": {"name": "r²SCAN", "program": "dft", "known_error": "On metals with no moment on V to Ni or in an f shell in our tests, it told rightly whether a magnet has a net moment or is an antiferromagnet in 4 of 7, gave moments to 7 of 18 that have no magnetic order, and made weak magnets' moments several times too large. Its competing phases and elements may have used any of our builds. Put on one zero, their energies agreed within 0.13 meV per atom in nine of ten, but about one magnetic run in fifty ended in another state."}, "notes": ["The moments are spins alone, and a site's is that within a sphere whose radius is about 0.4 of its atom's shortest bond.", "The values with spin–orbit coupling rest on a further run, with no atom moved and the spins started along c. All the others leave it out.", "r²SCAN can give a metal moments that are too large, or that the real one lacks, and can choose the wrong order."], "caution": "Some of these results are doubtful; see the notes after them.", "values": {"magnetic_order": "ferromagnetic", "kind_of_order_is_decided_in_this_method": true, "net_moment_μB_per_formula_unit": 1.0, "magnetisation_T": 0.074, "site_moments_μB": {"Ti": 0.78}, "spin_polarisation_at_fermi_level_percent": -2, "with_spin_orbit": {"sizes_of_spin_moments_μB": {"Ti": 0.81}, "net_spin_moment_μB_per_formula_unit": 1.09}, "without_it_on_the_same_k_points": {"sizes_of_spin_moments_μB": {"Ti": 0.82}, "net_spin_moment_μB_per_formula_unit": 1.12}, "list_of_orders": [{"order": "parallel spins", "energy_meV_per_magnetic_atom": 0}, {"order": "spins opposed in none of the Ti–Ti pairs at 3.02 Å, none at 4.27 Å and all at 17.16 Å", "energy_meV_per_magnetic_atom": 3.0}, {"order": "spins opposed in 1/4 of the Ti–Ti pairs at 3.02 Å, half at 4.27 Å and none at 17.16 Å", "energy_meV_per_magnetic_atom": 8.9}, {"order": "spins opposed in half of the Ti–Ti pairs at 3.02 Å, all at 4.27 Å and none at 17.16 Å", "energy_meV_per_magnetic_atom": 32}, {"order": "spins opposed in all of the Ti–Ti pairs at 3.02 Å, none at 4.27 Å and none at 17.16 Å", "energy_meV_per_magnetic_atom": 40}]}, "structure": {"cell": {"a": 3.017, "c": 17.161}, "sites": [["Ti", "1a", 0, 0, 0], ["Au", "2g", 0, 0, 0.2009], ["Au", "2g", 0, 0, 0.4005], ["Zn", "1d", 0.5, 0.5, 0.5], ["Zn", "2h", 0.5, 0.5, 0.1037], ["Zn", "2h", 0.5, 0.5, 0.3002]], "relaxed_in": "r²SCAN", "starting_structure": "a calculated one from the Alexandria database"}, "ground_state": {"method": "r²SCAN", "program": "dft", "energy_above_hull_meV_per_atom": 52}, "notes_on_the_results": {"notes": ["By their coarse meshes of k-points, the list's energies can be several meV off.", "The polarisation is averaged over about 0.1 eV, and is negative since it favours the minority spin.", "This is the lowest state found from nine collinear starts. The list's distances and energies, per Ti, are from rougher runs with fewer k-points, on the structure relaxed from parallel spins. With the full k-points, and relaxed only where that promised a gain, the best other state lies 7.0 meV per Ti higher. The list leaves out further states, from +33 up."]}}